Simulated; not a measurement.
{"formula": "MnGa4", "space_group": "Im-3m", "property": "shifts of the vibrations at Γ with pressure", "method": {"name": "harmonic modes at Γ, from force constants by displacements in r²SCAN, in cells with 2% less and more volume, with the shape and atoms relaxed, in the same magnetic order", "program": "The DFT code, with our own scripts for the modes and their slopes", "known_error": "In our only test on a metal, Sb, the slope was nearly twice the measured one, while in 14 insulators without moments, half of 62 measured slopes, all under 10 cm⁻¹ per GPa, were met within 0.4."}, "notes": ["A Grüneisen parameter is −d ln ν/d ln V, and a slope is that times the frequency over the bulk modulus, both at zero pressure and 0 K.", "In our tests, two codes' Grüneisen parameters differed by up to 0.15 for lines above 170 cm⁻¹, and mostly by up to 0.4 for those from 90 to 150, and none under 90 was compared. For a line near 90 cm⁻¹ that pressure softens fast, they were −5.9 and −4.4.", "The k-points can move a metal's low modes far: in our tests a denser mesh raised one by half in one metal, and made a large imaginary one real in another.", "The remaining notes are on the crystal's structure and ground state.", "r²SCAN can give a metal moments that are too large, or that the real one lacks, and can choose the wrong order."], "caution": "Some of these results are doubtful; see the notes after them.", "structure": {"cell": {"a": 5.568}, "sites": [["Mn", "2a", 0, 0, 0], ["Ga", "8c", 0.25, 0.25, 0.25]], "relaxed_in": "r²SCAN", "starting_structure": "a calculated one from the Materials Project"}, "values": {"highest_mode_slope_cm-1_per_GPa": 6.6, "highest_mode_gruneisen_parameter": 1.71, "least_gruneisen_parameter_of_modes_from_50_cm-1": -0.8, "modes": [{"frequency_cm-1": 65, "symmetry": "Eu", "allowed_in": "neither Raman nor infrared", "gruneisen_parameter": -0.8, "slope_cm-1_per_GPa": -0.6, "kinetic_energy_and_motion": "Ga 100%"}, {"frequency_cm-1": 145, "symmetry": "T2u", "allowed_in": "neither Raman nor infrared", "gruneisen_parameter": 2.0, "slope_cm-1_per_GPa": 3.3, "kinetic_energy_and_motion": "Ga 100%"}, {"frequency_cm-1": 172, "symmetry": "T1u", "allowed_in": "infrared", "gruneisen_parameter": 1.25, "slope_cm-1_per_GPa": 2.4, "kinetic_energy_and_motion": "Ga 76%, Mn 24%"}, {"frequency_cm-1": 205, "symmetry": "A2u", "allowed_in": "neither Raman nor infrared", "gruneisen_parameter": 1.54, "slope_cm-1_per_GPa": 3.6, "kinetic_energy_and_motion": "Ga 100%"}, {"frequency_cm-1": 341, "symmetry": "T1u", "allowed_in": "infrared", "gruneisen_parameter": 1.71, "slope_cm-1_per_GPa": 6.6, "kinetic_energy_and_motion": "Mn 60%, Ga 40%"}], "bulk_modulus_GPa": 89}, "ground_state": {"method": "r²SCAN", "program": "dft", "energy_above_hull_meV_per_atom": 0, "magnetic_order": "antiferromagnetic"}, "notes_on_the_results": {"notes": ["If it's really a metal, free electrons largely hide the infrared lines.", "A separate calculation of its harmonic spectrum, by frozen waves, found no imaginary mode at its own wavevectors."]}, "run_times": {"this_property": ["r²SCAN relaxation in a fixed cell, 3 runs (10 atoms, 500 k-points, spin-polarised, 1 step): 26 to 27 s each on 16 vCPUs (AMD EPYC), summing to 79 s.", "r²SCAN finite-difference Γ-point phonons with their ground state, 3 runs (10 atoms, 500 k-points, spin-polarised): 1.9 to 4.5 min each on 16 vCPUs, summing to 11 min.", "Together these used 3.2 vCPU-hours."]}}